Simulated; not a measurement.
{"formula": "Ca3AgIn3", "space_group": "C2/m", "property": "electric field gradients and quadrupole couplings", "method": {"name": "r²SCAN", "program": "dft", "known_error": "In our tests on 74 crystals, 83 quadrupole couplings of various elements lay typically 10% from the measured ones, and within 25% four times in five, though small ones can be far off."}, "notes": ["The gradients are for atoms at rest. Vzz is the tensor's principal value of largest size. A coupling is the size of eQVzz/h, for the isotope's tabulated quadrupole moment Q (Stone, IAEA, INDC(NDS)-0833, 2021). A site's number counts its element's sites in the structure's order.", "Spin–orbit coupling is left out, which can move the gradients at and beside In. In our tests it moved some heavy elements' by next to nothing, and Bi's in Bi₂Se₃ by over half."], "caution": "Some of these results are doubtful; see the notes after them.", "structure": {"cell": {"a": 11.814, "b": 4.202, "c": 16.565, "beta": 106.85}, "sites": [["Ca", "4i", 0.0146, 0, 0.3788], ["Ca", "4i", 0.117, 0, 0.9236], ["Ca", "4i", 0.2383, 0, 0.2329], ["Ag", "4i", 0.2824, 0, 0.625], ["In", "4i", 0.3512, 0, 0.4645], ["In", "4i", 0.3934, 0, 0.9234], ["In", "4i", 0.484, 0, 0.7725]], "relaxed_in": "r²SCAN", "starting_structure": "a calculated one from the Alexandria database"}, "values": {"sites": {"Ca1": {"Vzz_1e21_V_per_m2": 1.19, "asymmetry": 0.1, "isotope": "43Ca", "quadrupole_coupling_size_MHz": 1.18, "highest_NQR_line_MHz": 0.252}, "Ca2": {"Vzz_1e21_V_per_m2": -0.85, "asymmetry": 0.87, "isotope": "43Ca", "quadrupole_coupling_size_MHz": 0.834, "highest_NQR_line_MHz": 0.164}, "Ca3": {"Vzz_1e21_V_per_m2": 0.9, "asymmetry": 0.8, "isotope": "43Ca", "quadrupole_coupling_size_MHz": 0.892, "highest_NQR_line_MHz": 0.178}, "Ag": {"Vzz_1e21_V_per_m2": -6.89, "asymmetry": 0.05}, "In1": {"Vzz_1e21_V_per_m2": -10.1, "asymmetry": 0.7, "Vzz_axis": "at 54° to its shortest bond (to Ag)", "isotope": "115In", "quadrupole_coupling_size_MHz": 189, "highest_NQR_line_MHz": 30.1}, "In2": {"Vzz_1e21_V_per_m2": 11.3, "asymmetry": 0.4, "Vzz_axis": "along b", "isotope": "115In", "quadrupole_coupling_size_MHz": 210, "highest_NQR_line_MHz": 34.6}, "In3": {"Vzz_1e21_V_per_m2": 11.6, "asymmetry": 0.36, "Vzz_axis": "along b", "isotope": "115In", "quadrupole_coupling_size_MHz": 217, "highest_NQR_line_MHz": 35.8}}}, "ground_state": {"method": "r²SCAN", "program": "dft", "energy_above_hull_meV_per_atom": 43, "magnetic_order": "none"}, "notes_on_the_results": {"notes": ["By Löwdin's projections, In1's p orbital along the axis of Vzz holds 0.97 electrons, and the two across it 0.75 each on average; In2's p orbital along the axis of Vzz holds 0.78 electrons, and the two across it 0.87 each on average; In3's p orbital along the axis of Vzz holds 0.80 electrons, and the two across it 0.94 each on average. These counts move charge from anions to cations, so they compare only between sites with like neighbours, and to about 0.03 electron. In our tests such counts followed large changes of a gradient, but not always those of about 10%.", "At Ca1, Ca2, Ca3 and Ag, a coarser mesh of k-points may change the gradient by up to a quarter, or by 0.04 × 10²¹ V/m² where it is small.", "Where the asymmetry is near 1, Vzz's sign and axis say little."]}, "run_times": {"this_property": ["r²SCAN single point with electric field gradients, 2 runs (14 atoms): 17 s (225 k-points) and 23 s (480 k-points) on 16 vCPUs (AMD EPYC).", "r²SCAN single point (14 atoms, 225 k-points): 14 s on 16 vCPUs (AMD EPYC).", "Together these used 14 vCPU-minutes."]}}